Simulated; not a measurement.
{"formula": "NaCePu2Se4", "space_group": "P2/m", "property": "electric field gradients and quadrupole couplings", "method": {"name": "r²SCAN+rVV10", "program": "dft", "known_error": "In our tests on 74 crystals, none a known magnet or with a U, 83 quadrupole couplings lay typically 10% from the measured ones, but small ones can be far off, and in four salts with nearly degenerate d orbitals Fe's Mössbauer splittings were mostly 1.6 to 3 times too large."}, "notes": ["The gradients are for atoms at rest. Vzz is the tensor's principal value of largest size. A coupling is the size of eQVzz/h, for the isotope's tabulated quadrupole moment Q (Stone, IAEA, INDC(NDS)-0833, 2021). A site's number counts its element's sites in the structure's order.", "Spin–orbit coupling is left out, which can move the gradients at and beside Ce and Pu. In our tests it moved some heavy elements' by next to nothing, and Bi's in Bi₂Se₃ by over half.", "The remaining notes are on the crystal's structure and ground state.", "r²SCAN leaves the 4f electron of trivalent Ce at the Fermi level, which can make an insulator a metal. A partly filled 4f shell has several states in r²SCAN, and a calculation can end in one that is up to 0.1 eV per atom above the lowest.", "A partly filled 5f shell has several states in r²SCAN, and a calculation can end in one that is up to 0.1 eV per atom above the lowest, with another gap and another ranking of the magnetic orders. In our tests, r²SCAN's volumes for metals with moments on plutonium ran from 6% too small to 10% too large.", "The ground state's moments on plutonium are the spins alone, without the orbital moments that spin–orbit coupling brings. The real moments on plutonium, and their order, may be quite different, and in many such metals they vanish.", "DFT can miss strong correlation in the 5f bands of plutonium, so the real states at the Fermi level may be quite different.", "r²SCAN+rVV10 can give a metal moments that are too large, or that the real one lacks, and can choose the wrong order."], "caution": "Some of these results are doubtful; see the notes after them.", "structure": {"cell": {"a": 7.205, "b": 4.185, "c": 7.358, "beta": 109.13}, "sites": [["Na", "1a", 0, 0, 0], ["Ce", "1e", 0.5, 0.5, 0], ["Pu", "1f", 0, 0.5, 0.5], ["Pu", "1g", 0.5, 0, 0.5], ["Se", "2m", 0.2466, 0, 0.7476], ["Se", "2n", 0.251, 0.5, 0.2525]], "relaxed_in": "r²SCAN+rVV10", "starting_structure": "a calculated one from the Alexandria database"}, "values": {"sites": {"Na": {"Vzz_1e21_V_per_m2": 0.09, "asymmetry": 0.4, "Vzz_axis": "at 15° to its shortest bond (to Se)", "isotope": "23Na", "quadrupole_coupling_size_MHz": 0.238, "highest_NQR_line_MHz": 0.122}, "Ce": {"Vzz_1e21_V_per_m2": null}, "Pu1": {"Vzz_1e21_V_per_m2": null}, "Pu2": {"Vzz_1e21_V_per_m2": null}, "Se1": {"Vzz_1e21_V_per_m2": 0.17, "asymmetry": 0.67}, "Se2": {"Vzz_1e21_V_per_m2": 0.67, "asymmetry": 0.69}}}, "ground_state": {"method": "r²SCAN+rVV10", "program": "dft", "energy_above_hull_meV_per_atom": 15, "magnetic_order": "antiferromagnetic"}, "notes_on_the_results": {"notes": ["In 10²¹ V/m², Vzz comes out as −1.84 (asymmetry 0.03) at Ce, +10.9 (asymmetry 0.95) at Pu1 and −13.2 (asymmetry 0.28) at Pu2. That isn't given as a value, since the f shell may be partly filled, and this calculation can't be relied on for which of its orbitals are filled.", "At Se1 and Se2, a coarser mesh of k-points may change the gradient by up to a quarter, or by 0.04 × 10²¹ V/m² where it is small.", "The gradients are those of the magnetic state, whose order, uneven filling of the orbitals or slight distortion can give a site a gradient or an asymmetry that the structure's symmetry forbids. Where it makes a site's atoms differ, the largest is given. Vzz runs from +0.09 to +0.17 at Se1 and from +0.60 to +0.67 at Se2. An NQR line leaves out the hyperfine field of that order, which would split it.", "Where the asymmetry is near 1, Vzz's sign and axis say little."]}, "run_times": {"this_property": ["r²SCAN+rVV10 single point with electric field gradients, 2 runs (16 atoms, spin-polarised): 11 min (216 k-points) and 20 min (486 k-points) on 16 vCPUs (Intel Xeon)."]}}